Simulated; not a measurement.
{"formula": "HgZn3Se4", "space_group": "Pmn2_1", "property": "point defect", "of": {"defect": "F on Se's site", "site": ["Se", "4b", 0.2364, 0.6579, 0.3583]}, "method": {"name": "HSE06 supercell at one k-point, with the atoms held where r²SCAN+rVV10 left them after a search in PBEsol, and corrected for its size", "program": "VASP 6.6.1, with our DFT code for the band gap and the permittivities, and pydefect 0.10.1 for the correction", "known_error": "Twenty donors' levels were 0.13 eV from measured ones on average, but the eight deeper than 0.1 eV were 0.3 off and the worst 1.2."}, "notes": ["Charges from +1 to −1 were calculated, in a supercell of 48 atoms whose images lie 9.7 Å apart. There, at one mean-value k-point, away from Γ, VASP relaxed 15 defect structures with PBEsol, and then, with r²SCAN+rVV10, the best at each charge that the defect held. A relaxation stops, often at its first step in the second functional, once it is predicted to gain under 4 meV more in the first or 8 meV in the second, and that gain is counted. One that runs out of steps may have up to 50 meV left. The size correction (after Kumagai and Oba) uses a static permittivity of 10.9 to 11.7 by axis. Of three sites it is on the one that is lowest at a charge of +1, by 0.05 and 0.15 eV in PBEsol. Its other charges were started only there, and on another site its levels may differ.", "Only the nearest neighbours are listed, so longer bonds may be left out.", "The remaining notes are on the crystal's structure and ground state.", "Without spin–orbit coupling, a narrow gap in r²SCAN+rVV10 of a compound of Sb, Te, Hg or Tl can be too wide as well as too narrow."], "structure": {"cell": {"a": 8.127, "b": 7.031, "c": 6.69}, "sites": [["Hg", "2a", 0, 0.1651, 0], ["Zn", "2a", 0, 0.8261, 0.4948], ["Zn", "4b", 0.2495, 0.3357, 0.4927], ["Se", "2a", 0, 0.161, 0.3953], ["Se", "2a", 0, 0.8109, 0.86], ["Se", "4b", 0.2364, 0.6579, 0.3583]], "relaxed_in": "r²SCAN+rVV10", "starting_structure": "a calculated one from the Alexandria database"}, "values": {"host_band_gap_eV": 1.69, "stable_charges": [1, -1], "transition_levels": [{"charges": "+1/-1", "above_valence_band_eV": 1.38, "below_conduction_band_eV": 0.32}]}, "ground_state": {"method": "r²SCAN+rVV10", "program": "our DFT code", "energy_above_hull_meV_per_atom": 15, "magnetic_order": "none"}, "notes_on_the_results": {"notes": ["VASP then ran HSE06 on three of the defect's structures and on the perfect cell, with the atoms held. Those are the states that were stable in r²SCAN or might become so, and the hybrid hasn't tested any other charge. The valence-band top is the perfect cell's highest level, moved by r²SCAN's step from its k-point to the true top, and the gap of 1.7 eV is HSE06's by our DFT code. These values leave out spin–orbit coupling, which narrows the ground state's gap by 0.10 eV.", "As the Fermi level rises through the gap, the defect's charge goes from +1 to −1. (+1/−1) lies 1.38 eV above the valence-band top and 0.32 eV below the conduction-band bottom. It takes more than one electron at once (negative U), and there the charge 0 lies 0.30 eV higher by a hydrogen-like estimate.", "Counting from the valence-band top, the study from r²SCAN+rVV10's energies, in the same gap, has (+1/−1) at 1.11 eV.", "At a charge of +1, it has 2 Zn at 2.00 Å, where Se had 3 Zn at 2.44 Å and 1 Hg at 2.65 Å (of which 1 Hg is now 3.52 Å away and 1 Zn is now 3.33 Å away), and lies 0.6 Å off the site. At a charge of −1, it has 2 Zn at 1.99 Å and 1 Hg at 2.82 Å, where Se had 3 Zn at 2.44 Å and 1 Hg at 2.65 Å (of which 1 Zn is now 3.19 Å away), and lies 1.1 Å off the site, and one Hg atom has moved 1.3 Å towards the defect's site."]}, "run_times": {"this_property": ["Our DFT code, r²SCAN single point, 2 runs (16 atoms): 26 s (36 k-points) and 62 s (96 k-points) on 4 vCPUs (Intel Xeon).", "Our DFT code, r²SCAN single point with band energies (16 atoms, 36 k-points, bands at 72 k-points): 19 s on 16 vCPUs (AMD EPYC).", "Our DFT code, r²SCAN single point with band energies, 2 runs (16 atoms): 12 s (36 k-points, bands at 5 k-points) and 51 s (54 k-points, bands at 4 k-points) on 4 vCPUs.", "Our DFT code, HSE06 single point (16 atoms, 54 k-points): 4.9 min on 16 vCPUs (AMD EPYC).", "Our DFT code, r²SCAN DFPT Γ-point phonons, permittivity and Born charges with their ground state (16 atoms, 72 k-points, 150-point k-mesh for the density and further k-points of its own for the field's response): 16 min on 4 vCPUs (Intel Xeon 6975P-C).", "pydefect, finite-size charge corrections, 16 runs: 2 to 3 s each on 4 vCPUs, summing to 37 s.", "Its runs, timed or not, include those on the perfect crystal, and the semilocal search for the defect's structures."]}}